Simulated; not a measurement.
{"formula": "Y6CoZn", "space_group": "I4/mmm", "property": "orbital make-up of the electronic states", "method": {"name": "r²SCAN, with Löwdin's projections of the states", "program": "our DFT code", "known_error": "In our tests on 61 crystals, our DFT code and VASP agreed within 0.05 eV on a centre and 1 point on a share nine times in ten, but another choice of orbitals often changes a share by 10 to 60% of itself, and typically moves a centre by 0.1 eV, or by 0.3 for an early metal's d and 0.7 for a metal's p."}, "notes": ["Our DFT code projects the states on free atoms' orbitals, made orthogonal by Löwdin's method, and our own script averages over energy, so counts and shares are approximate.", "A shell's centre is the mean energy of the middle 80% of its filled states, over all its element's atoms, and its marks are the means around their 10% and 90% points. Its count includes its share of the bonds, so a formally empty shell has one too.", "In our tests against measurement (in arXiv:1505.05245 and arXiv:2007.11150), r²SCAN put the d states of Zn and Cd 1.6 to 3.2 eV too high.", "Energies are from the Fermi level, and states are counted down to −12 eV, or −17 for Y 4d and Zn 3d. A shell may have gaps between its marks, so its centre is a mean and needn't be a level. Weight in a distant band can pull a mark far out, and the centre too.", "Densities of states are of both spins, and are converged to about 5%, except beside narrow peaks and in dips. Those at the Fermi level are averaged over about 0.1 eV, so beside a steep edge they take in its tail.", "The rest of the states lies in shells that aren't named, such as most elements' outer s, or in no orbital, as between the atoms. Most metals' empty p shells aren't projected on, so their neighbours' counts and shares take in part of that weight.", "The d shell of Y is wide enough to take in part of the neighbours' states, so its weight in the filled states and at the Fermi level can be too high.", "The remaining notes are on the crystal's structure and ground state.", "r²SCAN puts the magnetic metals Cr, Fe and Co too low in energy beside many of their compounds, so one that has been made can seem unstable, most of all where that element is among its competing phases.", "A non-collinear magnetic order, of which none was calculated, may be lower.", "r²SCAN can give a metal moments that are too large, or that the real one lacks, and can choose the wrong order."], "caution": "The crystal's structure or ground state is in some doubt; see the notes after the results.", "structure": {"cell": {"a": 4.99, "c": 17.754}, "sites": [["Y", "4e", 0, 0, 0.2505], ["Y", "8g", 0, 0.5, 0.0954], ["Co", "2a", 0, 0, 0], ["Zn", "2b", 0, 0, 0.5]], "relaxed_in": "r²SCAN", "starting_structure": "a calculated one from the Alexandria database"}, "values": {"filled_shells": {"Y 4d": {"electrons_per_atom": 2.1, "centre_eV": -1.14, "lower_mark_eV": -2.9, "upper_mark_eV": -0.2}, "Co 3d": {"electrons_per_atom": 7.8, "centre_eV": -1.92, "lower_mark_eV": -3.0, "upper_mark_eV": -0.9}, "Zn 3d": {"electrons_per_atom": 9.9, "centre_eV": -7.23, "lower_mark_eV": -7.3, "upper_mark_eV": -7.2}}, "states_at_the_fermi_level_per_eV_per_atom": 0.86, "mean_states_per_eV_per_atom_in_ranges_from_the_fermi_level": {"−1.5 to 0 eV": 1.15, "−0.3 to 0 eV": 1.01, "0 to 0.3 eV": 0.77, "0 to 1.5 eV": 1.05}, "shares_at_the_fermi_level_percent": {"Y 4d": 75, "Co 3d": 5, "the rest": 20}, "states_at_the_fermi_level_per_eV_per_atom_of_its_element": {"Y 4d": 0.87, "Co 3d": 0.31, "Zn 3d": 0.02}}, "ground_state": {"method": "r²SCAN", "program": "our DFT code", "energy_above_hull_meV_per_atom": 54, "magnetic_order": "antiferromagnetic"}, "notes_on_the_results": {"notes": ["Within 1.5 eV of the Fermi level the density of states, per eV and atom and averaged over about 0.1 eV, is highest (1.42) at −1.15 eV. Within 1.5 eV of the Fermi level it is lowest (0.73) at +0.25 eV.", "The remaining notes are on the crystal's structure and ground state.", "In its magnetic order, a distortion strains the crystal by up to 0.5% and shifts atoms by up to 0.05 Å, which is averaged out in the structure that is given."]}, "run_times": {"this_property": ["Our DFT code, r²SCAN single point with density of states (16 atoms, 256 k-points, 1,372-point k-mesh for the density of states, spin-polarised): 12 min on 16 vCPUs (Intel Xeon)."]}}